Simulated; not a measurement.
{"formula": "MgHf2O5", "space_group": "Cmcm", "property": "relaxed structure and formation energy", "method": {"name": "r²SCAN", "program": "dft", "known_error": "On oxides and halides in our tests, it missed measured formation enthalpies by 0.07 eV per atom and volumes by 1% on average. Its competing phases and elements may have used any of our builds. Put on one zero, their energies agreed within 0.13 meV per atom in nine of ten, but about one magnetic run in fifty ended in another state."}, "notes": ["A learned potential took the relaxation's first steps, and DFT finished it. No distortion of lower symmetry was looked for, except any that an order of spins or orbitals brings, so the crystal may be unstable against one.", "The values with spin–orbit coupling rest on a further run, with no atom moved. All the others leave it out.", "The hull is built from a list of measured and predicted phases of these elements, in the same method. Most of those were relaxed by a learned potential and then loosely by DFT, which in a few left the potential's cell as it was.", "In our tests the cohesive energies of 22 transition metals missed by 0.4 eV per atom on average, and a compound carries its elements' errors in proportion.", "A label such as O1 counts that element's sites, in the structure's order.", "The formation energy is relative to hcp Mg, hcp Hf and O₂ molecules.", "Our list of phases has no other structure of this formula, so none was compared.", "The gap in r²SCAN is typically 20 to 30% too narrow, by our tests."], "structure": {"cell": {"a": 3.953, "b": 10.297, "c": 10.407}, "sites": [["Mg", "4c", 0, 0.1854, 0.25], ["Hf", "8f", 0, 0.1369, 0.5684], ["O", "4c", 0, 0.7717, 0.25], ["O", "8f", 0, 0.0491, 0.1136], ["O", "8f", 0, 0.3063, 0.0672]], "relaxed_in": "r²SCAN", "before_relaxation": {"source": "a guess, made by putting other elements into another crystal's structure, and relaxing or resizing it with learned potentials", "space_group": "Cmcm", "cell": {"a": 3.941, "b": 10.292, "c": 10.441}, "sites": [["Mg", "4c", 0, 0.1852, 0.25], ["Hf", "8f", 0, 0.1369, 0.5689], ["O", "4c", 0, 0.7709, 0.25], ["O", "8f", 0, 0.0495, 0.113], ["O", "8f", 0, 0.3054, 0.0677]]}}, "values": {"formation_energy_eV_per_atom": -3.553, "energy_above_hull_meV_per_atom": 42, "cohesive_energy_eV_per_atom": 7.13, "band_gap_eV": 5.42, "gap_is_direct": true, "least_direct_gap_eV": 5.42, "density_g_per_cm3": 7.23, "volume_Å3_per_atom": 13.24, "magnetic_order": "none", "formation_energy_with_spin_orbit_eV_per_atom": -3.55, "band_gap_with_spin_orbit_eV": 5.41, "least_direct_gap_with_spin_orbit_eV": 5.41, "dimensions_of_bonding": 3, "is_polar": false, "nearest_neighbours_Å": {"Hf–O": 1.97, "Mg–O": 2.0}, "neighbours": {"Mg": "6 O (2 at 2.00, 2 at 2.17 and 2 at 2.27 Å)", "Hf": "6 O at 1.97 to 2.24 Å", "O1": "2 Hf at 2.11 Å and 2 Mg at 2.17 Å", "O2": "2 Hf at 1.97 and 2.10 Å and 1 Mg at 2.00 Å", "O3": "3 Hf (2 at 2.06 and 1 at 2.24 Å) and 1 Mg at 2.27 Å"}, "shortest_distances_of_other_pairs_Å": {"Hf–Hf": 3.16, "Mg–Hf": 3.29, "Mg–Mg": 3.95}, "lowest_mixture_of_other_formulas": [{"formula": "HfO2", "space_group": "P2_1/c", "share_of_atoms": 0.75, "formation_energy_eV_per_atom": -3.802, "structure_is_from": "the Materials Project"}, {"formula": "MgO", "space_group": "Fm-3m", "share_of_atoms": 0.25, "formation_energy_eV_per_atom": -2.973, "structure_is_from": "the Materials Project"}], "energy_above_that_mixture_meV_per_atom": 42}, "notes_on_the_results": {"notes": ["Through its 6 O, Mg shares edges with 6 Hf, and corners with 2 Mg (Mg–O–Mg 132°) and 2 Hf. Through its 6 O, Hf shares edges with 3 Mg and 3 Hf, and corners with 1 Mg and 3 Hf (Hf–O–Hf 127 to 147°).", "The relaxed crystal is itself among the listed phases, one built by analogy with a form of MgTi₂O₅.", "No moments survive from a start with parallel spins.", "The band gap is direct, at Γ."]}, "run_times": {"relaxation_and_ground_state": ["The learned potential PET-MAD, first guess at the structure, which DFT may not use (16 atoms): 9 s on 4 vCPUs (AMD EPYC).", "r²SCAN single point, 3 runs (16 atoms): from 10 s (180 k-points) to 13 s (48 k-points, spin-polarised) on 4 vCPUs (AMD EPYC), summing to 34 s.", "r²SCAN relaxation (16 atoms, 48 k-points, 5 steps): 14 s on 4 vCPUs (AMD EPYC).", "r²SCAN single point with band energies (16 atoms, 48 k-points, bands at 82 k-points): 8 s on 16 vCPUs (AMD EPYC).", "r²SCAN single point with band energies (16 atoms, 48 k-points, bands at 11 k-points): 12 s on 4 vCPUs (AMD EPYC).", "r²SCAN+SOC single point with band energies (16 atoms, 30 k-points, bands at 10 k-points): 11 s on 16 vCPUs (AMD EPYC).", "Together these used 9.7 vCPU-minutes."]}}